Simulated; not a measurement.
{"formula": "LaNiSb", "space_group": "F-43m", "property": "surface energy and band edges", "of": {"face": "(1 1 1)", "terminations": ["Sb, with Ni at 0.95 Å beneath it as cut", "La, with Ni at 0.95 Å beneath it as cut"]}, "method": {"name": "r²SCAN on a slab, with HSE06 for the band edges that are marked so", "program": "dft", "known_error": "In our tests on ten faces, ionisation energies were on average 0.4 eV off in HSE06 and 0.8 in r²SCAN, and up to 1.1 and 1.7 too low (MgO), and seven faces' affinities 0.3 and 0.4 eV off on average, and up to 0.9 and 1.2; the surface energy is untested."}, "notes": ["The slab has no spin, so any moment that Ni would take up at the face is left out.", "The band edges given are the crystal's own.", "The surface stress is rough: in our test on one face of a metal, it went from 0.8 to 1.9 N/m with the mesh and the thickness.", "The cut breaks 15.9 La–Sb (3.30 Å), 5.3 La–Ni (2.86 Å) and 5.3 Ni–Sb (2.86 Å) bonds per nm², for the two new faces together.", "The slab's two sides differ, so its energy and stress are their means, and any pair of numbers is in the order of the terminations.", "The slab is bare and stoichiometric. A learned potential (PET-OMat) chose its cut and starting positions, from which r²SCAN relaxed it, with its middle held. A reconstruction may have been missed.", "The values leave out spin–orbit coupling."], "caution": "Some of these results are doubtful; see the notes after them.", "values": {"mean_surface_energy_J_per_m2": 1.47, "ionisation_energy_eV": [5.34, 2.58], "electron_affinity_eV": [4.77, 2.01], "ionisation_energy_hse06_eV": [5.37, 2.8], "electron_affinity_hse06_eV": [4.69, 2.12], "work_function_eV": [5.11, 2.35], "mean_tensile_surface_stress_averaged_over_directions_N_per_m": 1.5, "outer_atoms_move_out_from_slab_middle_A": [{"Sb": -0.19}, {"La": 0.04}]}, "structure": {"cell": {"a": 6.603}, "sites": [["La", "4a", 0, 0, 0], ["Ni", "4c", 0.25, 0.25, 0.25], ["Sb", "4b", 0.5, 0.5, 0.5]], "relaxed_in": "r²SCAN", "starting_structure": "a calculated one from the Open Quantum Materials Database", "slab": {"atoms": 18, "thickness_A": 22.9, "surface_cell": {"a": 4.67, "b": 4.67, "gamma": 120.0}}}, "ground_state": {"method": "r²SCAN", "program": "dft", "energy_above_hull_meV_per_atom": 88, "magnetic_order": "none"}, "notes_on_the_results": {"notes": ["The slab has no gap, because its faces have states of their own or charge passes between them. Moments or a larger reconstruction could open a gap and lower the energy.", "HSE06 was run on a mesh that is coarse for a slab with no gap, so its band edges are less sure.", "Another cut of this face gives 1.32 J/m², as the mean of its two sides.", "Another cut of this face, which the learned potential puts about as low or lower, wasn't calculated to the end or failed a check.", "The remaining notes are on the crystal's structure and ground state.", "Another structure of this formula, one from the Materials Project in space group P6_3/mmc, lies 33 meV per atom below the crystal.", "Without spin–orbit coupling, a narrow gap in r²SCAN of a compound of Sb, Te, Hg or Tl can be too wide as well as too narrow."]}, "run_times": {"this_property": ["The learned potential PET-OMat, first guess at the structure, which DFT may not use (3 atoms): 8 s on 4 vCPUs (AMD EPYC).", "The learned potential PET-OMat, screening and relaxations of candidate slabs, 3 runs (at most 128 atoms): from 25 s (1 face) to 77 s (8 faces) on 16 vCPUs, summing to 2.3 min.", "r²SCAN single point, 19 runs: from 7 s (3 atoms, 450 k-points) to 94 s (6 atoms, 1,428 k-points) on 4 vCPUs, summing to 8.9 min.", "r²SCAN single point, 12 runs (cell with vacuum): from 18 s (30 atoms, 30 k-points) to 3.5 min (36 atoms, 84 k-points) on 16 vCPUs, summing to 10 min.", "r²SCAN relaxation in a fixed cell, 10 runs (cell with vacuum): from 20 s (15 atoms, 25 k-points, 5 steps) to 67 s (30 atoms, 16 k-points, 5 steps) on 16 vCPUs, summing to 5.8 min.", "r²SCAN relaxation in a fixed cell (12 atoms, 25 k-points, cell with vacuum, 6 steps): 18 s on 4 vCPUs (AMD EPYC).", "r²SCAN single point with band energies, 4 runs (cell with vacuum): from 34 s (21 atoms, 36 k-points, bands at 28 k-points) to 2.1 min (36 atoms, 24 k-points, bands at 22 k-points) on 16 vCPUs, summing to 4.0 min.", "r²SCAN single point with band energies (3 atoms, 6×6×6 k-mesh, bands at 1 k-point): 6 s on 4 vCPUs (Intel Xeon).", "HSE06 single point with band energies (3 atoms, 6×6×6 k-mesh, bands at 2 k-points): 7 s on 16 vCPUs (AMD EPYC).", "HSE06 single point, 5 runs (cell with vacuum): from 42 s (15 atoms, 16 k-points) to 2.4 min (30 atoms, 9 k-points) on 16 vCPUs, summing to 6.1 min.", "Together these used 8.3 vCPU-hours.", "These runs were for 6 cuts of its faces together."]}}